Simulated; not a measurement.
{"formula": "V6Cr2Ga", "space_group": "C2/m", "property": "altermagnetism and spin splitting", "method": {"name": "r²SCAN", "program": "dft", "known_error": "Its classing of a given order agreed with a second analysis for all 137 antiferromagnets in our tests, so it is as sure as the calculated order and structure."}, "notes": ["The remaining notes are on the crystal's structure and ground state.", "r²SCAN puts the magnetic metals Cr, Fe and Co too low in energy beside many of their compounds, so one that has been made can seem unstable, most of all where that element is among its competing phases.", "r²SCAN can give a metal moments that are too large, or that the real one lacks, and can choose the wrong order."], "values": {"is_altermagnet": false, "largest_spin_moment_within_a_sphere_μB": 1.76}, "structure": {"cell": {"a": 12.258, "b": 4.199, "c": 4.996, "beta": 111.1}, "sites": [["V", "4i", 0.2255, 0, 0.106], ["V", "4i", 0.3361, 0, 0.6711], ["V", "4i", 0.4399, 0, 0.2329], ["Cr", "4i", 0.1142, 0, 0.5632], ["Ga", "2a", 0, 0, 0]], "relaxed_in": "r²SCAN", "starting_structure": "a calculated one from the Alexandria database"}, "ground_state": {"method": "r²SCAN", "program": "dft", "energy_above_hull_meV_per_atom": 96, "magnetic_order": "antiferromagnetic"}, "notes_on_the_results": {"notes": ["In the calculated order, spins are opposed in all of the Cr–V3 pairs at 2.52 Å and in all of the V3–V3 pairs at 2.54 Å. An element's sites are numbered as they come in the structure. The real crystal's pattern can be another.", "It isn't an altermagnet, since a translation takes one spin's atoms to the other's, which makes the two spins' bands the same at every k-point. None of the orders that were searched is one."]}}